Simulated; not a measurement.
{"formula": "LiPu2Cl6", "space_group": "P2_1/c", "property": "a calculation that gave no result", "of": {"calculation": "relaxation and ground state"}, "method": {"name": "r²SCAN+U (U = 1 eV on Pu)", "program": "dft"}, "structure": {"left_out_as_possibly_compressed": true, "relaxed_in": null, "starting_structure": "a calculated one from the Alexandria database"}, "notes_on_the_results": {"notes": ["It was stopped before it finished."]}, "run_times": {"relaxation_and_ground_state": ["The learned potential PET-OMat, first guess at the structure, which DFT may not use (18 atoms): 12 s on 4 vCPUs (Intel Xeon).", "r²SCAN+U single point, 2 runs (18 atoms, 24 k-points, spin-polarised): 2.2 to 3.0 min each on 4 vCPUs (Intel Xeon).", "r²SCAN+U single point, 31 runs (spin-polarised): from 27 s (18 atoms, 48 k-points, light settings) to 29 min (18 atoms, 224 k-points) on 16 vCPUs, summing to 3.5 h.", "r²SCAN+U single point, 7 runs (spin-polarised): from 6.5 min (18 atoms, 256 k-points) to 1.8 h (36 atoms, 128 k-points) on 32 vCPUs, summing to 5.6 h.", "r²SCAN+U search for the lowest filling of the orbitals (18 atoms, 8 k-points, spin-polarised, light settings): 71 s on 4 vCPUs (Intel Xeon).", "r²SCAN+U relaxation, with its SCF unconverged, 9 runs (spin-polarised): from 3.4 min (18 atoms, 96 k-points) to 26 min (18 atoms, 256 k-points) on 16 vCPUs, summing to 2.0 h.", "r²SCAN+U relaxation, with its SCF unconverged, 2 runs (36 atoms, spin-polarised): 14 min (120 k-points) and 15 min (128 k-points) on 32 vCPUs.", "r²SCAN+U relaxation, 2 runs (48 k-points, spin-polarised): 24 min (36 atoms, 2 steps) and 41 min (18 atoms, 17 steps) on 16 vCPUs (Intel Xeon).", "r²SCAN+U relaxation, 9 runs (spin-polarised): from 2.8 min (18 atoms, 96 k-points, 2 steps) to 3.7 h (18 atoms, 256 k-points, 13 steps) on 32 vCPUs, summing to 16 h.", "r²SCAN+U single point, with its SCF unconverged, 4 runs (spin-polarised): from 6.7 min to 33 min (both of those: 18 atoms, 256 k-points) on 16 vCPUs (Intel Xeon), summing to 76 min.", "r²SCAN+U single point, with its SCF unconverged, 2 runs (36 atoms, spin-polarised): 12 min (120 k-points) and 34 min (128 k-points) on 32 vCPUs (Intel Xeon).", "r²SCAN+U relaxation, out of memory (36 atoms, 120 k-points, spin-polarised): 9 s on 32 vCPUs (Intel Xeon).", "Together these used 850 vCPU-hours."]}}